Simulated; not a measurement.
{"formula": "HgCd2Te3", "space_group": "Cmc2_1", "property": "point defect", "of": {"defect": "Te on Cd's site"}, "method": {"name": "HSE06 supercell at one k-point, with the atoms held where r²SCAN+rVV10 left them after a search in PBEsol, and corrected for its size", "program": "VASP 6.6.1, with our DFT code for the band gap and the permittivities, and pydefect 0.10.1 for the correction"}, "notes": ["Charges from +4 to −2 were calculated, in a supercell of 48 atoms whose images lie 11.0 Å apart. There, at one mean-value k-point, away from Γ, VASP relaxed 26 defect structures with PBEsol, and then, with r²SCAN+rVV10, the best at each charge that the defect held. A relaxation stops, often at its first step in the second functional, once it is predicted to gain under 4 meV more in the first or 8 meV in the second, and that gain is counted. One that runs out of steps may have up to 50 meV left. The size correction (after Kumagai and Oba) uses a static permittivity of 12.5 to 13.5 by axis.", "Only the nearest neighbours are listed, so longer bonds may be left out.", "The remaining notes are on the crystal's structure and ground state.", "The ground state's two gaps alone don't show whether spin–orbit coupling has inverted the bands.", "Without spin–orbit coupling, a narrow gap in r²SCAN+rVV10 of a compound of Sb, Te, Hg or Tl can be too wide as well as too narrow.", "With spin–orbit coupling a gap in r²SCAN+rVV10 is usually too narrow, unless the bands are inverted, so it needn't be nearer the real one than the gap without."], "caution": "Some of these results are doubtful; see the notes after them.", "values": {"host_band_gap_eV": 1.06, "stable_charges": [2, 1, 0], "transition_levels": [{"charges": "+2/+1", "above_valence_band_eV": 0.15, "below_conduction_band_eV": 0.91}, {"charges": "+1/0", "above_valence_band_eV": 0.27, "below_conduction_band_eV": 0.79}]}, "structure": {"cell": {"a": 13.802, "b": 7.971, "c": 7.563}, "sites": [["Hg", "4a", 0, 0.1668, 0], ["Cd", "8b", 0.1669, 0.3333, 0.4988], ["Te", "4a", 0, 0.167, 0.374], ["Te", "8b", 0.1669, 0.3338, 0.8723]], "relaxed_in": "r²SCAN+rVV10", "starting_structure": "a calculated one from the Open Quantum Materials Database"}, "ground_state": {"method": "r²SCAN+rVV10", "program": "our DFT code", "energy_above_hull_meV_per_atom": 8, "magnetic_order": "none"}, "notes_on_the_results": {"notes": ["VASP then ran HSE06 on five of the defect's structures and on the perfect cell, with the atoms held. Those are the states that were stable in r²SCAN or might become so, and the hybrid hasn't tested any other charge. The valence-band top is the perfect cell's highest level, moved by r²SCAN's step from its k-point to the true top, and the gap of 1.1 eV is HSE06's by our DFT code. These values leave out spin–orbit coupling, which narrows the ground state's gap by 0.25 eV.", "As the Fermi level rises through the gap, the defect's charge goes from +2 to +1, then 0. (+2/+1) lies 0.15 eV above the valence-band top and 0.91 eV below the conduction-band bottom. (+1/0) lies 0.27 eV above the valence-band top and 0.79 eV below the conduction-band bottom. No negative state was found to be stable in the gap (though the crossing (0/−2) lies only 0.10 eV inside the conduction band).", "Counting from the valence-band top, the study from r²SCAN+rVV10's energies, in the same gap, has (+2/+1) at 0.12 eV; (+1/0) at 0.20 eV; (0/−2) at 1.01 eV.", "At a charge of +2, it has 4 Te at 2.93 to 3.00 Å, where Cd had 4 Te at 2.82 Å. At a charge of +1, with one unpaired electron and 81% of the atoms' spin on two Te, it has 4 Te at 2.92 to 3.37 Å, where Cd had 4 Te at 2.82 Å, and lies 0.6 Å off the site. At a charge of 0, it has 3 Te at 2.93 Å, where Cd had 4 Te at 2.82 Å (of which 1 Te is now 3.69 Å away), and lies 1.1 Å off the site.", "That near the valence-band top, and at so high a charge, (+2/+1) may not lie in the gap at all, given the error of the correction for the cell's size.", "The charge +1 is stable by only 0.06 eV, which is within this method's error, so it may not be stable at all.", "Another form of this crystal is 4 meV per atom lower, so this one may be unstable to a distortion that this supercell can't hold."], "on_the_method": {"known_error": "This sort of defect wasn't checked systematically, but donors' levels deeper than 0.1 eV were 0.3 eV from measured ones on average, and anion vacancies' 0.5 eV."}}, "run_times": {"this_property": ["Our DFT code, r²SCAN single point, 2 runs (12 atoms): 16 s (3×3×3 k-mesh) and 32 s (90 k-points) on 4 vCPUs (AMD EPYC).", "Our DFT code, r²SCAN single point with band energies (12 atoms, 60 k-points, bands at 70 k-points): 29 s on 16 vCPUs (AMD EPYC).", "Our DFT code, r²SCAN single point with band energies (12 atoms, 60 k-points, bands at 4 k-points): 26 s on 4 vCPUs (AMD EPYC).", "Our DFT code, HSE06 single point (12 atoms, 36 k-points): 2.9 min on 16 vCPUs (AMD EPYC).", "Our DFT code, r²SCAN single point with band energies (12 atoms, 60 k-points, bands at 4 k-points): 28 s on 4 vCPUs (AMD EPYC).", "Our DFT code, r²SCAN DFPT Γ-point phonons, permittivity and Born charges with their ground state (12 atoms, 90 k-points, further k-points of its own for the field's response): 3.2 min on 16 vCPUs (AMD EPYC).", "pydefect, finite-size charge corrections, 29 runs: 2 to 3 s each on 4 vCPUs, summing to 67 s.", "Its runs, timed or not, include those on the perfect crystal, and the semilocal search for the defect's structures."]}}